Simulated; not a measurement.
{"formula": "C2H2Cs2N10", "space_group": "P2_12_12_1", "property": "relaxed structure and formation energy", "method": {"name": "r²SCAN+rVV10", "program": "dft", "known_error": "On molecular and organic crystals with hydrogen in our tests, none with a Hubbard U, it put 14 formation energies 0.1 eV per atom below their measured enthalpies, and made volumes 5% too small, on average. Its competing phases and elements may have used any of our builds. Put on one zero, their energies agreed within 0.13 meV per atom in nine of ten, but about one magnetic run in fifty ended in another state."}, "notes": ["The hull is built from a list of measured and predicted phases of these elements, in the same method. Most of those were relaxed by a learned potential and then loosely by DFT, which in a few left the potential's cell as it was.", "An organic compound can lie far above the hull and still keep, since its bonds change only over high barriers.", "The groups are judged by their atoms' distances, and leave out bonds to metals.", "A label such as Cs1 counts that element's sites, in the structure's order.", "The formation energy is relative to bcc Cs, graphite, N₂ molecules and H₂ molecules.", "Our list of phases has no other structure of this formula, so none was compared.", "The gap in r²SCAN+rVV10 is typically 20 to 30% too narrow, by our tests."], "values": {"formation_energy_eV_per_atom": -0.112, "energy_above_hull_meV_per_atom": 172, "cohesive_energy_eV_per_atom": 4.46, "band_gap_eV": 4.33, "gap_is_direct": false, "least_direct_gap_eV": 4.36, "density_g_per_cm3": 3.17, "volume_Å3_per_atom": 14.16, "magnetic_order": "none", "covalent_groups_of_non_metals_per_formula_unit": {"C2H2N10": 1}, "dimensions_of_bonding": 3, "is_polar": false, "nearest_neighbours_Å": {"N–H": 1.02, "N–N": 1.3, "C–N": 1.33, "Cs–N": 3.09}, "neighbours": {"Cs1": "12 N at 3.18 to 3.64 Å [2 more N at 3.75 to 3.85 Å]", "Cs2": "13 N at 3.09 to 3.56 Å and 1 C at 3.41 Å [1 more C at 3.57 Å]", "C1": "3 N (1 at 1.33, 1 at 1.34 and 1 at 1.38 Å) and 1 Cs at 3.41 Å", "C2": "3 N (2 at 1.34 and 1 at 1.38 Å)", "N1 and N3": "1 H at 1.02 to 1.03 Å, 1 C at 1.38 Å, 1 N at 1.40 Å (C–N–N 115 to 116°) and 1 Cs at 3.25 to 3.56 Å", "N2, N5 and N7": "2 N at 1.30 to 1.36 Å (110° apart) and 3 Cs at 3.09 to 3.64 Å", "N4": "1 C at 1.33 Å, 1 N at 1.35 Å (C–N–N 104°) and 2 Cs at 3.19 and 3.43 Å", "N6, N8 and N10": "1 C at 1.34 Å, 1 N at 1.35 to 1.36 Å (C–N–N 103 to 104°) and 3 Cs at 3.21 to 3.52 Å", "N9": "2 N at 1.30 and 1.35 Å (110° apart) and 2 Cs at 3.18 and 3.23 Å", "H1": "1 N at 1.03 Å, facing 1 N at 2.01 Å (N–H···N 154°)", "H2": "1 N at 1.02 Å, facing 1 N at 1.98 Å (N–H···N 173°)"}, "lowest_mixture_of_other_formulas": [{"formula": "N2", "space_group": "P4_2/mnm", "share_of_atoms": 0.375, "formation_energy_eV_per_atom": -0.047, "structure_is_from": "the Materials Project"}, {"formula": "Cs2CN2", "space_group": "C2/m", "share_of_atoms": 0.312, "formation_energy_eV_per_atom": -0.621, "structure_is_by_analogy": true}, {"formula": "C3H6N6", "space_group": "P2_1/c", "share_of_atoms": 0.312, "formation_energy_eV_per_atom": -0.23}], "energy_above_that_mixture_meV_per_atom": 172}, "measured": ["Measured at 200 K: a = 6.066 Å, b = 8.564 Å and c = 17.832 Å (New Journal of Chemistry, 2009; COD 7051665). The relaxed volume is 2.2% smaller. In the measured cell, the relaxed fractional coordinates put every atom but H within 0.06 Å of its measured place, and every H within 0.25 Å. A measured place of H is often rough, above all where it was found with X-rays, which hardly see H and put it too near the atom that it is bonded to.", "Measured: volume 14.47 Å³/atom (200 K, diffraction)."], "structure": {"cell": {"a": 5.99, "b": 8.557, "c": 17.68}, "sites": [["Cs", "4a", 0.093, 0.0759, 0.4633], ["Cs", "4a", 0.1029, 0.7235, 0.6648], ["C", "4a", 0.0626, 0.5692, 0.3883], ["C", "4a", 0.2258, 0.8073, 0.1792], ["N", "4a", 0.0072, 0.5275, 0.315], ["N", "4a", 0.0169, 0.3604, 0.6635], ["N", "4a", 0.0195, 0.8673, 0.1985], ["N", "4a", 0.0519, 0.4739, 0.448], ["N", "4a", 0.0645, 0.7226, 0.8513], ["N", "4a", 0.0945, 0.1112, 0.658], ["N", "4a", 0.1058, 0.5678, 0.5069], ["N", "4a", 0.1186, 0.7157, 0.4073], ["N", "4a", 0.1456, 0.7089, 0.4829], ["N", "4a", 0.2334, 0.3469, 0.6832], ["H", "4a", 0.1136, 0.3051, 0.3222], ["H", "4a", 0.1023, 0.5766, 0.2732]], "relaxed_in": "r²SCAN+rVV10", "before_relaxation": {"source": "a measured one from the Crystallography Open Database", "space_group": "P2_12_12_1", "cell": {"a": 6.066, "b": 8.564, "c": 17.832}, "sites": [["Cs", "4a", 0.0991, 0.0747, 0.463], ["Cs", "4a", 0.105, 0.7236, 0.6648], ["C", "4a", 0.0638, 0.5688, 0.389], ["C", "4a", 0.2261, 0.8082, 0.1784], ["N", "4a", 0.0045, 0.5287, 0.3162], ["N", "4a", 0.0196, 0.3601, 0.6629], ["N", "4a", 0.0209, 0.8673, 0.1981], ["N", "4a", 0.0537, 0.472, 0.4476], ["N", "4a", 0.0612, 0.7216, 0.8514], ["N", "4a", 0.0977, 0.1097, 0.6577], ["N", "4a", 0.1125, 0.5656, 0.5069], ["N", "4a", 0.1235, 0.715, 0.4073], ["N", "4a", 0.1539, 0.7079, 0.4831], ["N", "4a", 0.2355, 0.3467, 0.6822], ["H", "4a", 0.083, 0.318, 0.3221], ["H", "4a", 0.087, 0.563, 0.284]]}}, "notes_on_the_results": {"notes": ["DFT reaches this structure both by itself and after a learned potential has taken the relaxation's first steps. No distortion of lower symmetry was looked for, except any that an order of spins or orbitals brings, so the crystal may be unstable against one.", "No moments survive from a start with parallel spins.", "The band gap is indirect, from a point near k = (0.24, 0, 0) to Γ. At their nearest, the two edges' k-points lie 0.26 Å⁻¹ apart. The least direct gap lies at a point near k = (0.12, 0.04, 0.08). Here k is in the reciprocal axes of the conventional cell."]}, "run_times": {"relaxation_and_ground_state": ["The learned potential PET-MAD, first guess at the structure, which DFT may not use (64 atoms): 43 s on 4 vCPUs (AMD EPYC).", "r²SCAN+rVV10 single point, 3 runs (64 atoms): from 20 s (12 k-points, spin-polarised) to 34 s (60 k-points) on 16 vCPUs (AMD EPYC), summing to 75 s.", "r²SCAN+rVV10 relaxation, 2 runs (64 atoms): 25 s (8 k-points, 10 steps) and 32 s (12 k-points, 9 steps) on 16 vCPUs (AMD EPYC).", "r²SCAN+rVV10 single point with band energies, 3 runs (64 atoms, 12 k-points): from 19 s (bands at 6 k-points) to 31 s (bands at 23 k-points) on 16 vCPUs (AMD EPYC), summing to 71 s.", "Together these used 57 vCPU-minutes."]}}